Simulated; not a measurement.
{"formula": "TiRh", "space_group": "P4/mmm", "property": "a calculation that gave no result", "of": {"calculation": "magnetocrystalline anisotropy", "settings": {"functional": "r2SCAN", "self-consistent": false}}, "method": {"name": "magnetocrystalline anisotropy, for the crystal as relaxed in r²SCAN", "program": "dft"}, "notes": ["The remaining notes are on the crystal's structure and ground state.", "A real form can lie above another if it is made at high pressure or temperature. DFT can also misrank two forms, as r²SCAN puts rutile above anatase, and hcp Co above bcc."], "caution": "The crystal's structure or ground state is in some doubt; see the notes after the results.", "structure": {"cell": {"a": 2.945, "c": 3.395}, "sites": [["Ti", "1a", 0, 0, 0], ["Rh", "1d", 0.5, 0.5, 0.5]], "relaxed_in": "r²SCAN", "starting_structure": "a calculated one from the Materials Project"}, "ground_state": {"method": "r²SCAN", "program": "dft", "energy_above_hull_meV_per_atom": 24, "magnetic_order": "antiferromagnetic", "kind_of_order_is_decided_in_this_method": false}, "notes_on_the_results": {"notes": ["The anisotropy is not settled, since the spins' response to spin–orbit coupling could not be solved.", "The remaining notes are on the crystal's structure and ground state.", "The crystal lies 24 meV per atom above another structure of this formula, one built by analogy with a form of ZrRh, in space group Cmcm.", "The magnetic order is undecided, since the lowest states are too close to rank with confidence. DFT often gives a metal weak moments that the real one lacks, so this one's may not be real."]}, "run_times": {"this_calculation": ["r²SCAN single point with force-theorem magnetic anisotropy (4 atoms, 1,014 k-points, spin-polarised): 39 s on 4 vCPUs (Intel Xeon).", "pymatgen, Ewald sums of magnetic dipoles: 1 s on 4 vCPUs (AMD EPYC).", "r²SCAN single point with force-theorem magnetic anisotropy, stopped by an error (4 atoms, 1,014 k-points, 8,112-point k-mesh for the non-self-consistent bands, spin-polarised): 28 s on 16 vCPUs (AMD EPYC).", "Together these used 10 vCPU-minutes."]}}